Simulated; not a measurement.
{"material": "amorphous SiO₂/largely crystalline HfO₂ with an oxide layer of 75% B and 25% Pm", "family": "dipole layers between amorphous silica and largely crystalline hafnia", "design": {"dopant": "B", "codopant": "Pm", "share": 25}, "added_cations_1e14_per_cm2": {"B": 5.44, "Pm": 1.81}, "method": "Learned potentials made this structure. NEP89 quenched the two films, and PET-MAD relaxed them, and then, with every mass set to 25 u, melted the middle of the stack at 5000 K, held it at 3200 K for 4.5 ps, cooled it to 1400 K in 9 ps and then to 100 K, and relaxed it. r²SCAN in our DFT code at 500 eV (PAW, Γ point, dipole correction) then relaxed it for up to 12 steps, towards 0.12 eV/Å. Atoms tagged 0 stayed where the potentials put them, and those tagged 2 moved as one body. The undoped stacks' and crystalline oxides' values were calculated beforehand in our DFT code, with the same PAW files. A threshold shift is the vacuum step of a blank, which is the same stack with a layer of HfO₂, less this stack's. The learned potential is poor for open 4f shells, so it melted La in place of Pm, and only the DFT relaxation tells the two apart. There Pm is trivalent, with its 4f electrons held in the core, so their levels are left out of the gap.", "check_against_measurements": "This method missed its check: for six elements, differences between mean shifts were 0.32 V off, where 0.25 was allowed and predicting no change gives 0.44. That supports a large change's direction, and not its size. The other quantities are unchecked. No measured shift was compared for B. No measured shift was compared for Pm.", "limits": "There is no silicon channel, gate metal or fixed charge, and the layer was put at the interface by hand. The potentials have no explicit long-range electrostatics. PET-MAD's energies favour large dipoles more than r²SCAN's do, so it probably exaggerates differences between layers. The slab's free faces can set its gap. The melt's height is fixed by an assumed volume for each oxide, which the added thickness mostly repeats.", "note": "This is one small glass. Its step scatters from glass to glass by 0.6 to 1.2 V, depending on the layer, so only the mean of many is a prediction. A state's shares are as our DFT code divides it among the atoms, and another division would give other shares.", "caution": "Some of these results are doubtful; see the notes after them.", "zero_of_the_shifts": "The blank only adds HfO₂ to HfO₂, which should shift nothing, yet its vacuum step lies 0.26 ± 0.05 V from that of the stack with no layer, for an unknown cause. So the zero of these shifts is unsure by about that much, and those from the blank were mostly more negative than the measured ones.", "threshold_shift_of_all_cells_V": {"mean": -0.311, "standard_error": 0.077, "cells": 128, "mean_from_the_stack_with_no_layer": -0.047}, "r2SCAN": {"vacuum_step_hafnia_less_silica_eV": -1.35, "slab_gap_eV": 3.851, "highest_filled_state_shares": {"Si": 0.0, "O": 0.94, "Hf": 0.05, "Pm": 0.0, "B": 0.0}, "lowest_empty_state_shares": {"Si": 0.0, "O": 0.38, "Hf": 0.61, "Pm": 0.0, "B": 0.0}, "threshold_shift_V": 0.729, "largest_force_left_eV_per_angstrom": 0.137, "dopants": {"B": {"effective_coordination_number": 2.93, "oxygen_bond_angstrom": 1.37, "share_of_its_oxygens_on_Si": 0.53, "share_of_its_oxygens_on_Hf": 0.27}, "Pm": {"effective_coordination_number": 4.87, "oxygen_bond_angstrom": 2.332, "share_of_its_oxygens_on_Si": 0.45, "share_of_its_oxygens_on_Hf": 0.73}}, "Si_O_Si_bridges": 39, "oxygens_on_one_Si": 18, "O_O_bonds": 0}, "structure_from_the_learned_potentials": {"cell_angstrom": [10.5, 10.5, 29.0], "elements": "Si O O Si Si O O O O Si O O O Si O Si O Si O O O O Si O Si Si Si Si O O Si O O O Si Si Si Si O O O O Si O O O Si O O O O O O O O Si O O O O O O O O O Si O Si O Si O Si O O O Hf O O Hf O Hf Hf Hf O O Hf Hf O Hf O O O Hf O Hf O O O O O Hf Hf O O Hf O Hf O O O O O O Hf Hf O O Hf O O O O O Hf O Hf O O O Hf O Hf O O O Hf Hf O O Hf O O O O Pm B O B Pm B O O O B O O O B O O O B O O", "tags": "01111010111010101101110001110011001101001000010100111111110111100010000121221121212121122221121111212221221111211112212212112222221221121211212111111111111111111111", "positions_angstrom": [[6.169, 8.598, 8.503], [9.002, 9.734, 12.147], [9.99, 3.215, 9.542], [9.994, 9.975, 10.904], [0.49, 3.098, 13.529], [3.147, 6.063, 6.744], [3.215, 5.525, 10.81], [7.966, 6.501, 6.001], [5.502, 8.354, 9.989], [7.506, 5.853, 11.294], [9.643, 2.94, 14.533], [3.481, 0.656, 8.164], [4.335, 5.724, 13.196], [1.668, 5.991, 7.434], [7.96, 6.032, 12.841], [1.436, 3.488, 6.135], [1.044, 10.106, 11.368], [7.7, 10.361, 12.886], [7.749, 8.847, 8.695], [1.622, 4.061, 14.042], [4.955, 1.293, 10.181], [1.796, 7.589, 11.372], [9.06, 3.06, 6.481], [9.16, 4.525, 7.125], [2.323, 1.757, 8.352], [9.926, 4.206, 10.784], [4.509, 5.118, 11.659], [1.826, 6.275, 10.469], [2.502, 4.258, 5.122], [5.231, 5.897, 5.344], [8.784, 7.854, 9.391], [10.252, 3.467, 12.15], [0.892, 1.212, 8.873], [1.892, 6.64, 8.914], [5.222, 9.002, 11.471], [7.558, 6.873, 20.28], [6.396, 6.218, 6.488], [2.177, 9.056, 11.891], [6.425, 4.864, 7.425], [9.197, 1.808, 7.514], [8.372, 4.646, 10.725], [5.918, 7.503, 7.344], [6.14, 3.351, 6.848], [2.119, 2.193, 6.799], [5.834, 2.175, 7.918], [2.942, 2.79, 9.482], [3.899, 4.96, 5.772], [3.67, 9.513, 11.412], [10.445, 3.09, 5.54], [4.702, 3.563, 6.099], [1.616, 6.146, 15.964], [3.087, 0.563, 13.895], [0.467, 5.434, 10.68], [8.127, 1.472, 13.192], [5.934, 5.622, 11.093], [3.833, 2.321, 10.786], [4.582, 3.513, 11.588], [9.263, 0.699, 10.09], [7.493, 2.953, 5.966], [2.83, 2.485, 16.526], [7.977, 7.213, 10.621], [10.041, 8.679, 9.927], [1.028, 1.572, 13.423], [9.209, 6.753, 8.332], [0.376, 6.528, 6.514], [5.028, 0.92, 8.582], [4.594, 7.335, 14.914], [9.854, 1.72, 8.997], [5.696, 10.062, 8.082], [9.309, 6.097, 6.884], [1.32, 4.409, 7.495], [0.457, 5.575, 16.852], [7.28, 10.048, 22.06], [6.268, 6.254, 19.583], [2.026, 2.313, 23.826], [5.53, 3.684, 22.35], [8.978, 9.618, 16.871], [4.234, 10.265, 18.153], [3.782, 6.268, 23.453], [9.918, 1.941, 17.96], [2.03, 3.683, 22.353], [4.592, 1.629, 16.923], [9.029, 8.934, 22.353], [0.684, 4.038, 17.38], [5.533, 5.122, 23.877], [7.232, 2.31, 19.686], [10.25, 1.557, 19.847], [7.278, 7.522, 21.869], [0.282, 6.269, 23.453], [0.277, 7.521, 21.869], [9.03, 7.564, 23.826], [5.754, 0.831, 20.275], [3.706, 0.546, 19.922], [5.532, 10.373, 23.876], [3.623, 7.736, 19.678], [7.606, 3.69, 18.092], [9.077, 3.154, 20.283], [0.151, 6.492, 18.188], [2.027, 7.563, 23.828], [7.537, 9.734, 14.334], [2.029, 8.933, 22.354], [7.282, 6.269, 23.452], [3.775, 7.521, 21.87], [6.36, 5.99, 16.957], [0.28, 1.02, 23.451], [0.28, 10.047, 22.063], [4.481, 8.826, 16.465], [1.796, 1.382, 19.539], [5.83, 3.67, 20.163], [7.954, 1.948, 15.576], [0.276, 2.271, 21.867], [2.16, 6.556, 20.176], [8.911, 6.017, 20.359], [6.749, 9.896, 19.21], [5.568, 4.617, 18.337], [9.03, 10.372, 23.876], [3.773, 2.271, 21.867], [0.454, 5.758, 20.066], [0.282, 4.798, 22.064], [2.031, 10.372, 23.877], [1.452, 3.978, 20.116], [5.527, 2.314, 23.822], [9.431, 5.315, 16.269], [9.096, 3.306, 16.843], [2.033, 5.121, 23.878], [3.78, 1.02, 23.451], [9.027, 2.314, 23.822], [3.78, 4.798, 22.063], [5.528, 7.564, 23.825], [9.03, 3.685, 22.351], [2.476, 9.273, 20.183], [7.281, 1.021, 23.449], [3.779, 10.047, 22.063], [8.067, 8.304, 19.629], [4.101, 2.246, 18.829], [5.529, 8.935, 22.352], [2.331, 3.171, 18.426], [7.276, 2.273, 21.866], [3.572, 4.767, 18.17], [7.377, 0.002, 16.164], [9.031, 5.123, 23.876], [3.877, 7.522, 17.774], [7.281, 4.8, 22.061], [8.532, 0.505, 19.909], [3.303, 4.756, 15.454], [4.702, 7.046, 13.607], [5.335, 0.169, 15.739], [6.728, 5.906, 15.714], [8.574, 7.562, 17.279], [2.317, 1.305, 13.055], [2.806, 1.75, 11.87], [5.344, 3.436, 16.654], [6.77, 1.094, 17.936], [8.542, 2.085, 14.333], [2.807, 9.535, 15.696], [7.524, 6.92, 15.067], [5.365, 8.788, 20.264], [7.486, 5.959, 14.057], [6.718, 4.958, 14.676], [2.125, 8.945, 13.51], [6.483, 8.934, 17.354], [2.641, 9.854, 14.413], [5.211, 7.854, 12.63], [6.376, 10.075, 11.939]]}, "structure_after_r2SCAN": {"cell_angstrom": [10.5, 10.5, 29.0], "elements": "Si O O Si Si O O O O Si O O O Si O Si O Si O O O O Si O Si Si Si Si O O Si O O O Si Si Si Si O O O O Si O O O Si O O O O O O O O Si O O O O O O O O O Si O Si O Si O Si O O O Hf O O Hf O Hf Hf Hf O O Hf Hf O Hf O O O Hf O Hf O O O O O Hf Hf O O Hf O Hf O O O O O O Hf Hf O O Hf O O O O O Hf O Hf O O O Hf O Hf O O O Hf Hf O O Hf O O O O Pm B O B Pm B O O O B O O O B O O O B O O", "tags": "01111010111010101101110001110011001101001000010100111111110111100010000121221121212121122221121111212221221111211112212212112222221221121211212111111111111111111111", "positions_angstrom": [[6.169, 8.598, 8.503], [8.967, 9.634, 12.112], [9.979, 3.201, 9.573], [9.972, 9.933, 10.892], [0.323, 2.887, 13.574], [3.147, 6.063, 6.744], [3.265, 5.486, 10.728], [7.966, 6.501, 6.001], [5.472, 8.293, 9.963], [7.487, 5.841, 11.332], [9.514, 2.632, 14.61], [3.481, 0.656, 8.164], [4.278, 5.532, 13.157], [1.668, 5.991, 7.434], [7.778, 5.998, 12.926], [1.436, 3.488, 6.135], [1.024, 10.034, 11.351], [7.642, 10.151, 12.897], [7.749, 8.847, 8.695], [1.504, 3.79, 14.092], [4.948, 1.236, 10.186], [1.81, 7.504, 11.435], [9.06, 3.06, 6.481], [9.16, 4.525, 7.125], [2.323, 1.757, 8.352], [9.929, 4.164, 10.843], [4.519, 5.028, 11.61], [1.855, 6.224, 10.468], [2.502, 4.258, 5.122], [5.231, 5.897, 5.344], [8.764, 7.835, 9.404], [10.114, 3.399, 12.226], [0.892, 1.212, 8.873], [1.892, 6.64, 8.914], [5.151, 8.873, 11.466], [7.014, 6.154, 20.238], [6.396, 6.218, 6.488], [2.15, 9.002, 11.902], [6.425, 4.864, 7.425], [9.197, 1.808, 7.514], [8.402, 4.671, 10.773], [5.918, 7.503, 7.344], [6.14, 3.351, 6.848], [2.119, 2.193, 6.799], [5.834, 2.175, 7.918], [2.941, 2.769, 9.492], [3.899, 4.96, 5.772], [3.628, 9.461, 11.395], [10.445, 3.09, 5.54], [4.702, 3.563, 6.099], [1.252, 5.597, 16.205], [3.02, 0.638, 13.993], [0.542, 5.328, 10.735], [8.002, 1.253, 13.238], [5.935, 5.564, 11.053], [3.821, 2.254, 10.787], [4.6, 3.431, 11.554], [9.276, 0.679, 10.085], [7.493, 2.953, 5.966], [2.155, 2.12, 16.504], [7.981, 7.202, 10.661], [10.038, 8.652, 9.901], [0.911, 1.397, 13.302], [9.209, 6.753, 8.332], [0.376, 6.528, 6.514], [5.028, 0.92, 8.582], [4.258, 7.154, 14.827], [9.854, 1.72, 8.997], [5.696, 10.062, 8.082], [9.309, 6.097, 6.884], [1.32, 4.409, 7.495], [0.013, 5.294, 17.093], [6.749, 9.292, 22.03], [5.698, 5.564, 19.54], [1.495, 1.557, 23.795], [4.999, 2.928, 22.32], [8.568, 9.099, 17.001], [3.894, 9.667, 18.116], [3.251, 5.512, 23.423], [9.79, 1.56, 17.981], [1.499, 2.927, 22.322], [3.873, 0.977, 16.735], [8.498, 8.179, 22.323], [0.127, 3.917, 18.012], [5.001, 4.367, 23.846], [6.757, 1.623, 19.682], [9.814, 0.872, 19.842], [6.747, 6.767, 21.838], [-0.249, 5.514, 23.423], [-0.254, 6.766, 21.838], [8.498, 6.808, 23.796], [5.254, 0.162, 20.255], [3.221, -0.187, 19.899], [5.0, 9.617, 23.845], [3.118, 6.924, 19.618], [7.163, 3.065, 18.083], [8.597, 2.477, 20.258], [-0.401, 6.318, 18.29], [1.496, 6.807, 23.798], [7.491, 9.448, 14.31], [1.498, 8.178, 22.324], [6.75, 5.513, 23.422], [3.243, 6.766, 21.839], [5.802, 5.28, 16.832], [-0.251, 0.264, 23.42], [-0.251, 9.291, 22.032], [4.145, 8.337, 16.492], [1.339, 0.626, 19.558], [5.303, 2.947, 20.103], [7.846, 1.506, 15.646], [-0.255, 1.515, 21.836], [1.61, 5.765, 20.086], [8.356, 5.283, 20.254], [6.226, 9.24, 19.178], [5.098, 3.898, 18.299], [8.499, 9.617, 23.846], [3.242, 1.515, 21.837], [-0.088, 4.938, 19.966], [-0.25, 4.043, 22.033], [1.499, 9.616, 23.847], [1.037, 3.164, 20.242], [4.996, 1.558, 23.791], [9.064, 4.888, 16.391], [8.759, 2.89, 16.977], [1.502, 4.365, 23.848], [3.249, 0.264, 23.421], [8.496, 1.558, 23.792], [3.249, 4.042, 22.032], [4.996, 6.808, 23.794], [8.499, 2.929, 22.32], [2.033, 8.502, 20.104], [6.75, 0.265, 23.419], [3.248, 9.291, 22.033], [7.493, 7.603, 19.612], [3.539, 1.537, 18.696], [4.998, 8.179, 22.322], [1.804, 2.514, 18.467], [6.744, 1.518, 21.836], [3.12, 4.138, 18.201], [7.087, -0.426, 16.176], [8.5, 4.367, 23.846], [3.424, 6.966, 17.687], [6.75, 4.044, 22.03], [8.092, -0.164, 19.878], [2.969, 4.318, 15.671], [4.504, 6.862, 13.542], [5.106, -0.329, 15.723], [6.39, 5.342, 15.672], [8.092, 7.067, 17.347], [2.248, 1.275, 13.042], [2.788, 1.69, 11.875], [4.772, 2.748, 16.562], [6.428, 0.476, 17.98], [8.428, 1.767, 14.412], [2.647, 9.647, 15.778], [7.124, 6.499, 15.203], [4.815, 8.111, 20.221], [7.272, 5.662, 14.09], [6.611, 4.512, 14.556], [2.112, 8.993, 13.532], [6.074, 8.343, 17.29], [2.559, 9.903, 14.457], [5.042, 7.702, 12.597], [6.319, 9.904, 11.953]]}, "notes_on_the_results": {"known_limit": "Where our DFT code holds a lanthanide's 4f shell in the core, it uses pslibrary's PAW files with an added f projector. That projector was set by agreement with VASP, so a repeat in VASP isn't wholly independent. "}, "run_times": ["melt and quench of 2 cells with the learned potential PET-MAD, 64 runs (164 atoms): 3,337 to 7,454 s each on 4 vCPUs (AMD EPYC).", "r²SCAN relaxation in our DFT code, 128 runs (164 atoms): 127 to 736 s each on 16 vCPUs (AMD EPYC, Intel Xeon).", "HSE06 single point in our DFT code, 4 runs (164 atoms): 388 to 731 s each on 16 vCPUs (AMD EPYC, Intel Xeon)."]}